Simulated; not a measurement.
{"material": "amorphous TiO₂", "defect": "Hf in place of Ti", "method": "These results are calculated by density functional theory, in the hybrid HSE06 unless a key names another functional. The film is modelled by 6 periodic cells, with no surface, which were chosen from 8 for a low energy and a wide gap. First the learned potential PET-MAD-S 1.6 quenched them from the melt at about 50 K/ps, with springs to keep hot anions from pairing. r²SCAN then aged each by keeping whichever of over 100 local disturbances lowered it, and r²SCAN+rVV10 relaxed it to zero stress. Plain r²SCAN then relaxed its atoms once more. Each site is a random Ti atom of a cell. The film only relaxes about the defect, and isn't melted or annealed with it, so an impurity that was there during growth may be bonded otherwise. Our plane-wave PAW DFT code relaxed each charge at fixed volume and spin, first in r²SCAN (500 eV) from distorted starts and from the neighbouring charges' structures, and then in HSE06 (450 eV) from the best of those, at Γ. Spin–orbit coupling and zero-point motion are left out. Charged cells have Kumagai and Oba's correction, and vertical levels that of Gake et al., both in our own code, with the film's dielectric constants from perturbation theory in r²SCAN, at Γ in one to three of its cells.", "known_error": "In our tests, mostly on vacancies, H and main-group guests in oxides and nitrides, a site's thermodynamic level in HSE06 moved by 0.05 eV in VASP at the same structures (root mean square), by 0.2 in a cell four times as large, and by 0.2 with 60% more starts, which moved a mean of six sites by 0.1. Most hardly moved, and a few by 1 eV or more. Those starts moved HSE06's vertical levels by 0.4 eV, and formation energies in both HSE06 and r²SCAN by 0.2, apart from two sites in Si₃N₄. Where we compared them, HSE06's gaps of such cells lay from about 1.5 eV under measured ones (SiO₂ and AlN) to about 1 over (Nb₂O₅), so whether a level near an edge is in a real film's gap isn't settled.", "check_against_measurements": "In HSE06, eleven vertical levels in amorphous oxides were 0.9 eV from measured absorption, photoemission and detrapping energies (root mean square), which misses our bar of 0.6, though an absorption also has the attraction that these leave out. The error in a change was 1.2 eV, against 2.1 for predicting none. HSE06's thermodynamic levels in two silicate glasses failed against redox potentials in melts: under 80% of pairs were in order, and changes were worse than predicting none. A melt compensates each charge and these cells don't, and the errors follow the defect's charge, by about 1 eV for each unit.", "definitions": "A level is the Fermi level at which two relaxed charges are equal in energy, whatever barrier lies between them. A vertical level keeps the atoms of its first charge, and has no attraction between electron and hole. Each method's edges are its own highest filled and lowest empty levels of the same cell with nothing added. They can be tail states, and they and the film's own traps can lie on the miscoordinated atoms that a fast quench leaves. U is the level at which a charge gains an electron less that at which it loses one. It is given only at sites where every carrier is on or beside the defect, and the spin on the Hf changes in both steps with no bond between anions made or broken, so its mean needn't be the difference of the mean levels. A carrier counts as spread if under about half of it lies in a sphere of 15 atoms' volume. So small a cell can't hold a shallow, hydrogen-like state. A state with no unpaired electron is spin-restricted. Each method has its own state of each charge, which is the lowest that it found, except that one with a spread carrier has to be 0.7 eV lower to count, and one with a carrier trapped elsewhere 0.5 eV. Charges that weren't tried can be lower, as the film itself can trap further carriers. A bond is any contact within 0.45 Å of the covalent radii's sum that no third atom bridges at over 80°. Formation energies have the Fermi level at the method's own valence edge, and exchange atoms with hcp Hf and ω-Ti. They leave out what the glass itself gained, where undoing the defect shows a gain. If the Hf held all the change, its formal valence would be the charge plus 4.", "charges_tried": ["+1", "0", "−1"], "sites": 6, "levels": [{"charges": "+1/0", "above_valence_edge_in_hse06_ev": {"mean": 0.81, "standard_deviation": 0.24, "sites": 6}, "below_conduction_edge_in_hse06_ev": {"mean": 3.43, "standard_deviation": 0.25, "sites": 6}, "above_valence_edge_by_site_in_hse06_ev": [0.6, 0.65, 1.05, 0.66, 1.17, 0.74], "above_valence_edge_where_all_carriers_are_on_or_beside_the_defect_in_hse06_ev": {"mean": 0.74, "standard_deviation": 0.18, "sites": 5}, "above_valence_edge_in_r2scan_ev": {"mean": 0.15, "standard_deviation": 0.2, "sites": 6}, "notes_on_hse06": ["At 5 of the 6 sites the spin changes on the atoms beside the Hf, and hardly on the Hf itself.", "At 1 of the 6 sites a carrier lies mainly on the film's atoms beyond the defect's first neighbours at charge +1, in a trap that the film has anyway or that the defect made."]}, {"charges": "0/−1", "above_valence_edge_in_hse06_ev": {"mean": 3.55, "standard_deviation": 0.09, "sites": 6}, "below_conduction_edge_in_hse06_ev": {"mean": 0.69, "standard_deviation": 0.09, "sites": 6}, "above_valence_edge_by_site_in_hse06_ev": [3.43, 3.63, 3.63, 3.47, 3.63, 3.5], "above_valence_edge_in_r2scan_ev": {"mean": 2.89, "standard_deviation": 0.02, "sites": 6}, "notes_on_hse06": ["At all 6 sites a carrier lies mainly on the film's atoms beyond the defect's first neighbours at charge −1, in a trap that the film has anyway or that the defect made."]}], "vertical_levels": [{"from_charge": "+1", "to_charge": "0", "above_valence_edge_in_hse06_ev": {"mean": 2.31, "standard_deviation": 0.22, "sites": 5}, "below_conduction_edge_in_hse06_ev": {"mean": 1.93, "standard_deviation": 0.2, "sites": 5}, "above_valence_edge_by_site_in_hse06_ev": [2.47, 2.14, 2.61, 2.13, null, 2.22], "notes_on_hse06": ["At 1 of the 6 sites there is no value, as a carrier lay away from the defect, the orbital nearest the gap wasn't the defect's, the changed state wasn't found on it, or a calculation failed. The mean leaves such sites out."]}], "states_in_hse06": [{"charge": "+1", "sites_by_where_its_carriers_lie": {"on or beside the defect": 5, "some trapped elsewhere in the film": 1}, "sites_where_it_is_the_lowest_of_the_charges_tried_somewhere_in_the_gap": 6, "sites_by_unpaired_electrons": {"1": 6}, "sites_by_element_with_most_spin": {"O": 6}, "the_guests_spin_and_bonds_are_of": "the 5 of these sites with no carrier elsewhere", "spin_on_the_added_Hf_where_the_state_has_unpaired_electrons": {"mean": -0.01, "standard_deviation": 0.01, "sites": 5}, "bonds_of_the_added_Hf": {"O": {"mean_number": 6.4, "mean_length_angstrom": 2.11}}, "formation_energy_in_r2scan_ev": {"mean": -1.24, "standard_deviation": 0.41, "sites": 6}}, {"charge": "0", "sites_where_it_is_the_lowest_of_the_charges_tried_somewhere_in_the_gap": 6, "sites_by_unpaired_electrons": {"0": 6}, "bonds_of_the_added_Hf": {"O": {"mean_number": 6.3, "mean_length_angstrom": 2.11}}, "formation_energy_in_r2scan_ev": {"mean": -1.09, "standard_deviation": 0.29, "sites": 6}}, {"charge": "−1", "sites_by_where_its_carriers_lie": {"some trapped elsewhere in the film": 6}, "sites_where_it_is_the_lowest_of_the_charges_tried_somewhere_in_the_gap": 6, "sites_by_unpaired_electrons": {"1": 6}, "sites_by_element_with_most_spin": {"Ti": 6}, "spin_on_the_added_Hf_where_the_state_has_unpaired_electrons": {"mean": 0.0, "standard_deviation": 0.0, "sites": 6}, "bonds_of_the_added_Hf": {"O": {"mean_number": 6.3, "mean_length_angstrom": 2.1}}, "formation_energy_in_r2scan_ev": {"mean": 1.8, "standard_deviation": 0.28, "sites": 6}}], "film": {"cells": 6, "atoms_in_a_cell": {"O": 72, "Ti": 36}, "atoms_of_all_its_cells_by_number_of_bonds_in_r2scan": {"O": {"2": 92, "3": 292, "4": 48}, "Ti": {"4": 3, "5": 57, "6": 137, "7": 19}}, "density_in_r2scan_rvv10_g_per_cm3": 3.85, "static_dielectric_constant_in_r2scan": 33.0, "electronic_dielectric_constant_in_r2scan": 5.6, "gap_in_hse06_ev": 4.24, "gap_in_r2scan_ev": 2.98, "cells_found_to_trap_one_hole_stably_with_nothing_added_in_hse06": "6 of 6", "level_of_that_hole_above_valence_edge_in_hse06_ev": {"mean": 1.12, "standard_deviation": 0.08, "sites": 6}, "cells_found_to_trap_one_electron_stably_with_nothing_added_in_hse06": "6 of 6", "level_of_that_electron_above_valence_edge_in_hse06_ev": {"mean": 3.54, "standard_deviation": 0.08, "sites": 6}}, "run_times": ["a batch of r²SCAN relaxations in our DFT code, 74 runs (108 atoms): 12 to 623 s each on 16 vCPUs (AMD EPYC, Intel Xeon).", "a batch of HSE06 relaxations in our DFT code, 34 runs (108 atoms): 41 to 974 s each on 16 vCPUs (AMD EPYC, Intel Xeon).", "a batch of HSE06 single points in our DFT code, 5 runs (108 atoms): 38 to 58 s each on 16 vCPUs (AMD EPYC)."]}